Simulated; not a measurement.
{"property": "core-level binding energies and their shifts (XPS)", "surface": "bare monoclinic ZrO₂(-111)", "species": "N2O (nitrous oxide), adsorbed whole. Its O is bonded to 1 Zr of the surface.", "structure_from": "r²SCAN+rVV10 in our DFT code relaxed it, after a search with a learned potential. It's the lowest structure found in which the adsorbate stays whole, and its reactions, which may lead lower, weren't searched for. In that functional it lies at -0.54 eV from the clean slab and the free adsorbate.", "series": ["Core levels after adsorption of oxidants on bare monoclinic ZrO₂(-111), changing the oxidant", "Core levels after adsorption of N2O on bare oxides, changing the oxide", "Core levels after adsorption of N2O on monoclinic ZrO₂(-111), changing how the surface is ended"], "slab": "The slab was cut from the bulk crystal, with 3 trilayers, of which the lowest is held. Its back is bare and relaxed. Here its cell has 73 O, 36 Zr and 2 N in all, on 1.33 nm², which makes 0.75 of the added species per nm².", "definition": "A binding energy is the energy that takes one electron out of that atom's core shell, with the other electrons relaxed and the nuclei held, as in the main line of an X-ray photoelectron spectrum (XPS). It counts from the clean face's vacuum level, with the substrate's own lines held where they are on the clean face, as spectra are aligned in practice. A measured spectrum counts from the sample's Fermi level, and so lies several eV lower, so it's the distances between the lines here, the substrate's included, that compare with one. A shift is this line less the other, so that a positive one is a higher binding energy. Its initial-state part is the change in the depth of the shell's Kohn–Sham level without a hole, and its final-state part is the rest, which is negative where the hole is better screened. Satellites, multiplets and vibrations are left out.", "method": "Plane-wave PAW DFT in VASP 6.6.1, in r²SCAN, HSE06 and PBEsol, all on that one structure, with a cutoff of 450 eV, real-space projectors, Gaussian smearing of 0.05 eV, the Γ point, and the Coulomb kernel cut off across the vacuum. The PAW files are O, Zr_sv and N_GW. Each energy is the difference of two self-consistent total energies, with and without the hole (ΔSCF). The hole is spherical and has no spin, and the rest of the core is frozen. The runs have no spin. The electron leaves the slab. Our own classical correction turns the thin slab, with a hole in every cell, into a thick solid with one hole. It treats the hole as a charge in a layered dielectric (after Komsa and Pasquarello, Phys. Rev. Lett. 110, 095505, 2013), whose permittivity is the slab's own answer to a field in r²SCAN. With a hole the bands' fillings are held, with few or no empty bands, so VASP's warnings of too few bands and of their order are expected. The energy is minimised until a step gains under 3 meV, or for at most 16 steps (twice, if those still gain over 30), in PBEsol from the ground state's orbitals, and then in each other functional from the last one's. That aims at the state which grows out of the ground state, though where the hole pulls an empty level down, electrons can drift into it. Charges are Bader's, from critic2, and count the hole's own. They're only a rough guide to a shift, since a hole makes its atom's basin swell, and the border between two atoms of one element moves easily. So a species' gain of Bader electrons overstates what the hole draws from the slab, most of all where its atom is bonded to the surface. A bond here is a distance within about 0.4 Å of the sum of two covalent radii.", "scale": "The calculation gives only differences, so each functional is made to match one measured line of each element, which no shift depends on: O 1s at 539.9 eV in H2O gas (as given by Ozaki et al., 2016); N 1s at 405.52 eV in NH3 gas (as given by Jana and Herbert, 2023); Zr 3d5/2 at 178.8 eV from the Fermi level in zirconium (as given by the X-Ray Data Booklet), with HSE06 made to match r²SCAN on ZrCl4 gas instead. ", "known_errors": "Our lab check was on OH, water and small molecules on oxides, half of them on TiO₂. r²SCAN missed 14 measured shifts between two lines of one element in one sample by 0.30 eV on average, or 11% of their mean size (HSE06 by 0.31 eV and PBEsol by 0.29 eV), and by 1.1 at most, and had the right sign in 14 of the 14 of 0.2 eV or more. It missed 4 distances between lines of unlike elements by 0.34 eV on average, or 0.16% (HSE06 by 0.26 eV and PBEsol by 0.53 eV), and by 0.5 at most. That met our own marks. It had no case like this one, with such a species on this sort of substrate, so these values' errors may be larger. A transition metal's own line in a compound is less sure: r²SCAN missed 6 measured shifts of Ti, Cr, Fe and Co between gases by 0.45 eV on average, or 18% (HSE06 by 0.30 eV). The scale of Zr is set in a metallic crystal, and carries over to other materials less well. On such scales r²SCAN's binding energies of gases were off from measurements by -0.1 to +0.1 eV for Sn, -1.2 to -0.3 eV for Ti, -1.1 to -0.3 eV for Cr, +0.3 to +0.4 eV for Fe and +0.2 to +0.9 eV for Co (at most 0.3%), and no other element was tested. A distance between such a line and another element's has that error too, and shifts between like compounds should be surer. On the molecules by which we chose the PAW files, r²SCAN's shifts differed on average from those of all-electron PySCF, whose whole core relaxes, by 0.03 eV for O (2%; 8 molecules; 0.05 eV in the final-state part alone), 0.04 eV for N (1%; 8 molecules; 0.02 eV in the final-state part alone) and 0.05 eV for Zr (2%; 4 molecules; 0.05 eV in the final-state part alone). In tests on a few insulators and semiconductors, a line moved by 0.03 eV on average and 0.16 at most with the holes twice as far apart, at the same coverage (21 holes, in PBEsol); by 0.03 eV on average and 0.10 at most with a thicker slab (9 holes, in PBEsol); by 0.01 eV on average and 0.08 at most with a finer k-mesh (15 holes, in PBEsol); by 0.03 eV on average and 0.13 at most with a cutoff of 600 eV and exact projectors (9 holes, in r²SCAN). Between our thin slabs of one compound, the distance of the substrate's own lines from each other varies by up to about 0.4 eV (0.7 in SrTiO₃). No shift of a surface species from a free molecule was checked against measurements, and such a one also has the error of the face's vacuum level. The lines are for this coverage, and include the field of the species in the other cells. In three PBEsol tests outside metals, a quarter of the coverage moved a line by 0.14 to 0.37 eV, or 14 to 27% of the species' change to the vacuum level. A line also depends on its structure: bonds 0.02 Å shorter moved one molecule's Hf 4f by 0.22 eV.", "substrate": {"about": "Its own lines are of a hole on one atom near the clean slab's middle, which is only 4 Å under its outermost atoms, moved by their initial-state shifts to the mean of that element's atoms there.", "binding_energy_eV": {"Zr 3d5/2": {"r²SCAN": 186.73, "HSE06": 186.76, "PBEsol": 186.43}, "O 1s": {"r²SCAN": 535.15, "HSE06": 535.18, "PBEsol": 535.34}}, "standard_deviation_of_those_atoms'_levels_in_r²SCAN_eV": {"Zr": 0.09, "O": 0.29}, "electronic_permittivity_in_the_slab's_middle_in_r²SCAN": 4.9, "change_of_the_vacuum_level_from_the_clean_face's_in_r²SCAN_eV": -0.21}, "lines": [{"line": "O 1s", "atom": "O1", "which_is": "O in N2O, bonded to N, and to Zr of the surface", "atoms_like_it_with_itself": 1, "bond_lengths_ang": {"N": [1.19], "surface Zr": [2.54]}, "height_over_the_clean_face's_outermost_heavy_atom_ang": 1.3, "doubt": "Its energy was slow to settle, probably as electrons drifted into a level that the hole pulls down. So every functional's value may include some or all of that transfer, and a measured line may be split, or lie higher. ", "binding_energy_eV": {"r²SCAN": 540.98, "HSE06": 540.96, "PBEsol": 540.89}, "shifts": [{"from": "the substrate's own line", "eV": {"r²SCAN": 5.84, "HSE06": 5.78, "PBEsol": 5.55}, "initial-state_part_in_r²SCAN_eV": 3.8, "final-state_part_in_r²SCAN_eV": 2.04}, {"from": "free N2O's O bonded to N", "eV": {"r²SCAN": -0.82, "HSE06": -0.73, "PBEsol": -0.93}, "initial-state_part_in_r²SCAN_eV": 0.86, "final-state_part_in_r²SCAN_eV": -1.68}], "in_r²SCAN": {"bader_charge_without_and_with_the_hole_e": [-0.43, -0.26], "species'_gain_of_bader_electrons_with_the_hole": 0.17, "correction_for_the_hole's_images_already_included_eV": 2.59}}, {"line": "N 1s", "atom": "N2", "which_is": "N in N2O, bonded to N and O", "atoms_like_it_with_itself": 1, "bond_lengths_ang": {"N": [1.12], "O": [1.19]}, "height_over_the_clean_face's_outermost_heavy_atom_ang": 1.9, "rerun": "So r²SCAN and HSE06 were run again from r²SCAN's own ground state, which stops sooner, with less of that transfer, and those are the values here. Where a transfer is real, the first value may be the better one. PBEsol's correction for the images takes the new dipole too. At first r²SCAN gave 410.80 eV.", "doubt": "Its energy was slow to settle, probably as electrons drifted into a level that the hole pulls down. So every functional's value may include some or all of that transfer, and a measured line may be split, or lie higher. ", "binding_energy_eV": {"r²SCAN": 411.25, "HSE06": 411.63, "PBEsol": 410.66}, "shifts": [{"from": "free N2O's N bonded to N and O", "eV": {"r²SCAN": -1.34, "HSE06": -1.23, "PBEsol": -1.73}, "initial-state_part_in_r²SCAN_eV": 0.69, "final-state_part_in_r²SCAN_eV": -2.03}], "in_r²SCAN": {"bader_charge_without_and_with_the_hole_e": [-0.06, -0.37], "species'_gain_of_bader_electrons_with_the_hole": 0.45, "correction_for_the_hole's_images_already_included_eV": 2.48}}, {"line": "N 1s", "atom": "N3", "which_is": "N in N2O, bonded to N", "atoms_like_it_with_itself": 1, "bond_lengths_ang": {"N": [1.12]}, "height_over_the_clean_face's_outermost_heavy_atom_ang": 2.5, "doubt": "Its energy was slow to settle, probably as electrons drifted into a level that the hole pulls down. So every functional's value may include some or all of that transfer, and a measured line may be split, or lie higher. ", "binding_energy_eV": {"r²SCAN": 407.3, "HSE06": 407.78, "PBEsol": 407.2}, "shifts": [{"from": "free N2O's N bonded to N", "eV": {"r²SCAN": -1.22, "HSE06": -0.95, "PBEsol": -1.27}, "initial-state_part_in_r²SCAN_eV": 0.86, "final-state_part_in_r²SCAN_eV": -2.08}], "in_r²SCAN": {"bader_charge_without_and_with_the_hole_e": [0.48, -0.2], "species'_gain_of_bader_electrons_with_the_hole": 0.35, "correction_for_the_hole's_images_already_included_eV": 2.5}}, {"line": "Zr 3d5/2", "atom": "Zr4", "which_is": "surface Zr bonded to 6 O, and to O of the species", "atoms_like_it_with_itself": 1, "bond_lengths_ang": {"O": [2.04, 2.09, 2.11, 2.17, 2.24, 2.27], "species O": [2.54]}, "height_over_the_clean_face's_outermost_heavy_atom_ang": -1.1, "binding_energy_eV": {"r²SCAN": 186.95, "HSE06": 187.0, "PBEsol": 186.63}, "shifts": [{"from": "the substrate's own line", "eV": {"r²SCAN": 0.22, "HSE06": 0.24, "PBEsol": 0.21}, "initial-state_part_in_r²SCAN_eV": 0.18, "final-state_part_in_r²SCAN_eV": 0.04}], "in_r²SCAN": {"bader_charge_without_and_with_the_hole_e": [2.65, 2.68], "correction_for_the_hole's_images_already_included_eV": 2.13}}], "agreement_of_the_functionals": {"shifts_whose_sign_they_agree_on": 5, "shifts_whose_sign_they_disagree_on": 0, "their_mean_span": "0.27 eV, or 14% of the shifts' mean size"}, "clean_face's_top_atoms'_binding_energies_in_r²SCAN_eV": ["O bonded to 2 Zr, 0.0 Å deep: 534.21", "Zr bonded to 6 O, 1.4 Å deep: 186.75", "O bonded to 3 Zr, 0.4 Å deep: 534.88", "Zr bonded to 7 O, 1.4 Å deep: 186.50", "O bonded to 4 Zr, 2.1 Å deep: 535.05", "O bonded to 3 Zr, 0.9 Å deep: 534.73", "O bonded to 3 Zr, 2.5 Å deep: 534.99"], "structure": {"about": "In Å, with z along the outward normal. The atoms with lines are numbered, and the rest of the species and the slab's nearest atoms follow.", "cell_ang": [[11.97, 0.0, 0.0], [-4.981, 11.115, 0.0], [0.0, 0.0, 22.0]], "atoms": ["O1 0.00 0.00 0.00", "N2 -0.12 1.03 0.58", "N3 -0.22 1.99 1.16", "Zr4 -0.56 -0.24 -2.46", "O -0.51 -0.60 -4.47", "O -1.77 -1.80 -1.79", "O 1.47 0.34 -2.56", "O 0.69 -2.00 -2.26", "O -2.60 0.22 -3.28", "O -1.19 1.86 -1.87", "O 1.56 2.80 -1.35", "Zr -2.27 0.29 -5.38", "Zr -3.64 -1.69 -2.78", "Zr 2.61 -1.47 -2.78", "Zr -0.61 -3.69 -2.24", "Zr -3.04 2.24 -2.78"]}, "run_times": ["the ground state of a slab in VASP, in PBEsol and then r²SCAN and then HSE06, with its answer to a field (111 atoms): 2,832 s on 16 vCPUs (Intel Xeon).", "a core hole of a slab in VASP, in PBEsol and then r²SCAN and then HSE06, 4 runs (111 atoms): 1,766 to 2,956 s each on 16 vCPUs (AMD EPYC, Intel Xeon).", "a core hole of a slab in VASP, in r²SCAN and then HSE06 (111 atoms): 3,248 s on 16 vCPUs (AMD EPYC)."]}